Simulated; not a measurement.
{"formula": "Sr2Cu2CoO2S2", "space_group": "I4/mmm", "property": "Bader charges", "method": {"name": "r²SCAN, with Bader's analysis of the density", "program": "our DFT code", "known_error": "In our tests on over 100 crystals, our DFT code's and VASP's mean charges of an element differed by 0.01 e in the median, and by about 0.3 e at most, in perchlorates, where our DFT code's match a calculation with all the electrons."}, "notes": ["A Bader charge is not an oxidation state: in a salt it's usually smaller, and in an alloy it also counts how the atoms share the space.", "Our own script averages the atoms' charges, and gives any maximum of the density on a bond between two like atoms of a non-metal or metalloid to those atoms.", "The remaining notes are on the crystal's structure and ground state.", "r²SCAN can choose the wrong magnetic order, or give one to a crystal that really has none.", "r²SCAN puts the magnetic metals Cr, Fe and Co too low in energy beside many of their compounds, so this crystal's energy above the hull may be too high."], "caution": "The crystal's structure or ground state is in some doubt; see the notes after the results.", "structure": {"cell": {"a": 3.94, "c": 18.192}, "sites": [["Sr", "4e", 0, 0, 0.4076], ["Cu", "4d", 0, 0.5, 0.25], ["Co", "2a", 0, 0, 0], ["O", "4c", 0, 0.5, 0], ["S", "4e", 0, 0, 0.174]], "relaxed_in": "r²SCAN", "starting_structure": "a measured one from the Crystallography Open Database"}, "values": {"mean_charges_e": {"Sr": 1.54, "Cu": 0.42, "Co": 1.18, "O": -1.38, "S": -1.18}, "mean_basin_volumes_Å3": {"Sr": 16.6, "Cu": 12.8, "Co": 10.6, "O": 12.6, "S": 23.3}}, "ground_state": {"method": "r²SCAN", "program": "our DFT code", "energy_above_hull_meV_per_atom": 65, "magnetic_order": "antiferromagnetic"}, "notes_on_the_results": {"notes": ["The remaining notes are on the crystal's structure and ground state.", "A distortion to a lower symmetry strains the crystal by up to 0.9%, which is averaged out in the structure that is given.", "Without a U, the gap in r²SCAN of a compound with moments on an open d shell can be several times too narrow."]}, "run_times": {"this_property": ["Our DFT code, r²SCAN single point with Bader charges (18 atoms, 189 k-points, spin-polarised): 35 s on 16 vCPUs (AMD EPYC)."]}}